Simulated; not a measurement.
{"formula": "LiTlSr2Br6", "space_group": "R3", "property": "relaxed structure and formation energy", "method": {"name": "r²SCAN+rVV10", "program": "our DFT code"}, "notes": ["A learned potential took the relaxation's first steps, and DFT finished it. No distortion of lower symmetry was looked for, except any that an order of spins or orbitals brings, so the crystal may be unstable against one.", "The values with spin–orbit coupling rest on a further run, with no atom moved. All the others leave it out. In our tests on six compounds, our DFT code and VASP differed by 0.01 eV per atom on average in the coupling's effect on the formation energy.", "The hull is built from a list of measured and predicted phases of these elements, in the same method. Most of those were relaxed by a learned potential and then loosely by DFT, which in a few left the potential's cell as it was.", "Without spin–orbit coupling, which lowers free atoms of Tl, Pb, Bi and Po, the cohesive energy is too high.", "A label such as Sr1 counts that element's sites, in the structure's order.", "The formation energy is relative to bcc Li, hcp Tl, fcc Sr (ferromagnetic in r²SCAN+rVV10, unlike the real metal; the moments lower that metal by about 8 meV per Sr atom) and solid Br₂.", "Our list of phases has no other structure of this formula, so none was compared.", "Without spin–orbit coupling, the gap in r²SCAN+rVV10 of a halide of Tl or Pb is typically about 10% too narrow.", "With spin–orbit coupling a gap in r²SCAN+rVV10 is usually too narrow, so it needn't be nearer the real one than the gap without."], "values": {"formation_energy_eV_per_atom": -1.925, "energy_above_hull_meV_per_atom": 81, "cohesive_energy_eV_per_atom": 3.6, "band_gap_eV": 4.27, "gap_is_direct": false, "least_direct_gap_eV": 4.3, "density_g_per_cm3": 4.22, "volume_Å3_per_atom": 34.1, "magnetic_order": "none", "formation_energy_with_spin_orbit_eV_per_atom": -1.905, "band_gap_with_spin_orbit_eV": 4.02, "least_direct_gap_with_spin_orbit_eV": 4.05, "dimensions_of_bonding": 3, "is_polar": true, "nearest_neighbours_Å": {"Li–Br": 2.79, "Sr–Br": 3.0, "Tl–Br": 3.16}, "neighbours": {"Li": "6 Br (3 at 2.79 and 3 at 2.83 Å) [LiBr₆ octahedron, angles 83 to 96°]", "Tl": "6 Br (3 at 3.16 and 3 at 3.41 Å) [TlBr₆ octahedron, angles 80 to 105°]", "Sr1": "6 Br (3 at 3.03 and 3 at 3.07 Å) [SrBr₆ octahedron, angles 76 to 100°]", "Sr2": "6 Br (3 at 3.00 and 3 at 3.07 Å) [SrBr₆ octahedron, angles 79 to 97°]", "Br1": "1 Li at 2.79 Å, 2 Sr at 3.03 and 3.07 Å and 1 Tl at 3.41 Å", "Br2": "1 Li at 2.83 Å, 2 Sr at 3.00 and 3.07 Å and 1 Tl at 3.16 Å"}, "shortest_distances_of_other_pairs_Å": {"Li–Sr": 3.98}, "lowest_mixture_of_other_formulas": [{"formula": "TlSr2Br5", "space_group": "P2_1/c", "share_of_atoms": 0.8, "formation_energy_eV_per_atom": -2.073, "structure_is_from": "the Materials Project"}, {"formula": "LiBr", "space_group": "Fm-3m", "share_of_atoms": 0.2, "formation_energy_eV_per_atom": -1.736, "structure_is_from": "the Materials Project"}], "energy_above_that_mixture_meV_per_atom": 81}, "structure": {"cell": {"a": 7.596, "c": 20.472}, "sites": [["Li", "3a", 0, 0, 0], ["Tl", "3a", 0, 0, 0.4845], ["Sr", "3a", 0, 0, 0.1946], ["Sr", "3a", 0, 0, 0.6813], ["Br", "9b", 0.0256, 0.3449, 0.5964], ["Br", "9b", 0.0624, 0.6952, 0.7555]], "relaxed_in": "r²SCAN+rVV10", "before_relaxation": {"source": "a calculated one from the Alexandria database", "space_group": "R3", "cell": {"a": 7.729, "c": 20.885}, "sites": [["Li", "3a", 0, 0, 0], ["Tl", "3a", 0, 0, 0.4818], ["Sr", "3a", 0, 0, 0.1921], ["Sr", "3a", 0, 0, 0.6802], ["Br", "9b", 0.018, 0.3373, 0.595], ["Br", "9b", 0.0657, 0.6966, 0.7529]]}}, "notes_on_the_results": {"notes": ["Through its 6 Br, Li shares a face with 1 Sr, edges with 3 Sr, and corners with 6 Tl and 3 Sr. Through its 6 Br, Tl shares a face with 1 Sr, edges with 3 Sr, and corners with 6 Li and 3 Sr. Through its 6 Br, Sr1 shares a face with 1 Li, edges with 3 Tl, and corners with 3 Li and 6 Sr (Sr–Br–Sr 124 to 141°). Through its 6 Br, Sr2 shares a face with 1 Tl, edges with 3 Li, and corners with 3 Tl and 6 Sr (Sr–Br–Sr 124 to 141°).", "No moments survive from a start with parallel spins.", "The band gap is indirect, from a point near k = (0.06, 0.18, 1.39) to the zone-boundary point k = (0, 0, 1.5). At their nearest, the two edges' k-points lie 0.21 Å⁻¹ apart. The least direct gap lies at the zone-boundary point k = (0, 0, 1.5). Here k is in the reciprocal axes of the conventional cell."], "on_the_method": {"known_error": "On compounds with a large volume per atom in our tests, it missed measured formation enthalpies by 0.06 eV per atom and volumes by 1.7% on average. Its competing phases and elements may have used any of our builds. Put on one zero, their energies agreed within 0.13 meV per atom in nine of ten, but about one magnetic run in fifty ended in another state."}}, "run_times": {"relaxation_and_ground_state": ["The learned potential PET-MAD, first guess at the structure, which DFT may not use (10 atoms): 13 s on 4 vCPUs (Intel Xeon).", "Our DFT code, r²SCAN+rVV10 single point, 2 runs (10 atoms): 9 s (25 k-points) and 11 s (3×3×3 k-mesh, spin-polarised) on 4 vCPUs (Intel Xeon).", "Our DFT code, r²SCAN+rVV10 relaxation (10 atoms, 3×3×3 k-mesh, 6 steps): 22 s on 4 vCPUs (Intel Xeon).", "Our DFT code, r²SCAN+rVV10 relaxation (10 atoms, 5×5×5 k-mesh, 2 steps): 10 s on 16 vCPUs (Intel Xeon).", "Our DFT code, r²SCAN+rVV10 single point with band energies (10 atoms, 3×3×3 k-mesh, bands at 52 k-points): 12 s on 16 vCPUs (Intel Xeon).", "Our DFT code, r²SCAN+rVV10 single point with band energies, 2 runs (10 atoms, 3×3×3 k-mesh): 15 s (bands at 18 k-points) and 17 s (bands at 15 k-points) on 4 vCPUs (Intel Xeon).", "Our DFT code, r²SCAN+rVV10+SOC single point with band energies, 2 runs (10 atoms, 25 k-points): 12 s (bands at 11 k-points) and 23 s (with a search for the band edges over many further k-points) on 16 vCPUs (Intel Xeon).", "Together these used 21 vCPU-minutes."]}}